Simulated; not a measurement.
{"conductor": "RuAl (CsCl type)", "boundary": "Σ3 (111)[1-10] symmetric tilt boundary", "disorientation_deg": 60.0, "guest": "S in place of Ru", "series": ["The resistance that guests add to the Σ3 (111)[1-10] symmetric tilt boundary of RuAl (CsCl type)", "The resistance that S adds to conductors' grain boundaries"], "method": "Landauer transmission at zero bias between two semi-infinite perfect crystals, from plane-wave PAW DFT in our DFT code, in r²SCAN, PBEsol and LAK (the meta-GGA of Lebeda, Aschebrock and Kümmel), all on one structure. The junction's potential comes from a slab of 54 atoms, with about 15 Å or more of each crystal, k-points that span 38 Å or more, a Gaussian smearing of 0.1 eV and no search for lower electronic states. Each crystal's potential comes from a bulk run of its own. The plane waves fade out smoothly around 450 eV in r²SCAN, 360 eV in PBEsol and 570 eV in LAK. The conductance per area, G, is averaged over the electrons' energies at 300 K, with the atoms at rest, and is summed over 1,367 inequivalent k-points in r²SCAN, which the program refined. With G₁ and G₂ the perfect crystals' ballistic conductances, the specific resistance is 1/G − (1/G₁ + 1/G₂)/2, a formula that takes the arriving electrons' directions to be randomised. 1 fΩ m² is 10⁻¹⁵ Ω m². Those sizes and methods are of the cell with 6.49 guests per nm². The clean boundary has the same cutoffs, in its own repeat.", "structure_found_by": "The clean boundary is flat, ordered and at 0 K. 1,140 trials on interatomic potentials, ranked by the learned potential PET-MAD, proposed its forms, at the crystal's own composition. r²SCAN relaxed the best in a periodic bicrystal, whose boundaries are about 12 Å apart, and this is the lowest that ended soundly, or the simplest that ties with it. It was then set between two perfect crystals at r²SCAN's lattice, which were held at the offset of that bicrystal's grains, and r²SCAN relaxed the 19 Å between them again, in a slab with about 7 Å or more of each. At 1.62 guests per nm², a learned potential proposed the guest's sites, r²SCAN relaxed 1 of them, and the lowest sound one was taken. Each denser cell starts from that site in a smaller repeat, with no new search, so it needn't be the lowest form at its coverage, and whether it would form wasn't calculated. Every cell was relaxed as a bicrystal with guests at one of its two boundaries, whose grains could part and slide, and then between perfect crystals as the clean one was. The guests are an ordered array, and not a random one. The dilute guest had no moment over 0.1 μB, so no cell has spin.", "tests": "On 15 ordered grain boundaries in 11 conductors, 25 Å of each crystal in the slab changed the resistance by at most 0.5%. Relaxing a region about 10 Å thicker around each of those boundaries changed its resistance by at most 2%. As a second code, SIESTA with TBtrans repeated 200 of our smaller ordered boundaries in PBEsol, on the same structures and by the same formula. Of those, 95 had a guest, and 183 were drawn at random. It gave no result on 2 more. Our DFT code's whole resistance differed from SIESTA's by a median 1.3%, and by at most 20%. In seven null tests, in which the guest was the host's own atom in a shaken supercell, the resistance came within 1.5% of the clean boundary's, and our margin for a real change is twice that. Without the refined run, what the guests add in the main method moved by a median 0.2% of the clean boundary's resistance, and by at most 3%, in 51 cells of 19 cases. A null test at copper's coherent twin was then 3.6% off, so without that run the margin is 7% at a boundary that reflects under a tenth.", "lab_check": "We found no usable measurement of what a known amount of an impurity adds to a boundary's resistance. On elemental metals' clean boundaries this method missed its lab check, as in earlier studies, since real polycrystals resisted up to several times as much.", "the_dilute_site": {"about": "In r²SCAN, PBEsol and RPBE, on r²SCAN's structures, scaled to each method's lattice, at a fixed length and at 0 K. A negative energy favours the boundary over the guest's lowest such site in the bulk. In 20 tests, twice the area moved such an energy by about 0.04 eV on average (3 to 6% of the mean size), and by 0.2 eV at most. The lab check above isn't of these energies.", "sort": "in place of Ru", "distance_from_the_boundary's_plane_A": 1.32}, "by_coverage": [{"guests_per_nm2": 1.62, "guests'_spacing_along_their_rows_and_between_those_A": [8.4, 7.3], "doubts": ["Some of these results are doubtful; see the notes after them."], "results": {"r²SCAN": {"specific_resistance_fOhm_m2": 1.81, "conductance_per_fOhm_m2": 0.3951, "perfect_crystal's_ballistic_conductance_per_fOhm_m2": 1.39, "percent_of_channels_reflected": 71.6, "program's_estimate_of_the_k_sum's_error_in_the_conductance_percent": 0.7}, "PBEsol": {"specific_resistance_fOhm_m2": 1.75, "conductance_per_fOhm_m2": 0.4039, "perfect_crystal's_ballistic_conductance_per_fOhm_m2": 1.38, "percent_of_channels_reflected": 70.8, "program's_estimate_of_the_k_sum's_error_in_the_conductance_percent": 0.8}, "LAK": {"specific_resistance_fOhm_m2": 1.88, "conductance_per_fOhm_m2": 0.3837, "perfect_crystal's_ballistic_conductance_per_fOhm_m2": 1.39, "percent_of_channels_reflected": 72.3, "program's_estimate_of_the_k_sum's_error_in_the_conductance_percent": 0.8}}, "clean_boundary's_specific_resistance_fOhm_m2": {"r²SCAN": 1.5, "PBEsol": 1.5, "LAK": 1.53}, "added_resistance_fOhm_m2": {"r²SCAN": 0.31, "PBEsol": 0.26, "LAK": 0.36}, "added_as_percent_of_the_clean": {"r²SCAN": 20, "PBEsol": 17, "LAK": 23}, "agreement": "All 3 methods with a value have it raise the resistance, by 17% to 23%.", "in_r²SCAN": {"guest's_neighbours_within_1.25_times_its_shortest_bonds_A": {"Ru": [2.28, 2.67, 2.67, 2.68], "Al": [2.52, 2.64, 2.64, 2.64, 2.85, 2.85, 2.85]}, "widening_over_the_clean_boundary_A": 0.01, "grains'_slide_from_the_start_A": 0.0, "largest_change_in_a_distance_under_3.5_A_from_the_start_A": 0.02, "guest's_Bader_charge_e": -1.22}, "notes_on_the_results": {"doubts": ["In r²SCAN and PBEsol and LAK this cell or the clean one lacks the second, refined self-consistent run, so their difference is less sure."]}}, {"guests_per_nm2": 3.24, "guests'_spacing_along_their_rows_and_between_those_A": [4.2, 7.3], "doubts": ["Some of these results are doubtful; see the notes after them."], "results": {"r²SCAN": {"specific_resistance_fOhm_m2": 2.19, "conductance_per_fOhm_m2": 0.3431, "perfect_crystal's_ballistic_conductance_per_fOhm_m2": 1.39, "percent_of_channels_reflected": 75.3, "program's_estimate_of_the_k_sum's_error_in_the_conductance_percent": 0.9}, "PBEsol": {"specific_resistance_fOhm_m2": 2.03, "conductance_per_fOhm_m2": 0.3639, "perfect_crystal's_ballistic_conductance_per_fOhm_m2": 1.38, "percent_of_channels_reflected": 73.7, "program's_estimate_of_the_k_sum's_error_in_the_conductance_percent": 0.9}, "LAK": {"specific_resistance_fOhm_m2": 2.37, "conductance_per_fOhm_m2": 0.3232, "perfect_crystal's_ballistic_conductance_per_fOhm_m2": 1.39, "percent_of_channels_reflected": 76.7, "program's_estimate_of_the_k_sum's_error_in_the_conductance_percent": 0.9}}, "clean_boundary's_specific_resistance_fOhm_m2": {"r²SCAN": 1.5, "PBEsol": 1.5, "LAK": 1.53}, "added_resistance_fOhm_m2": {"r²SCAN": 0.69, "PBEsol": 0.53, "LAK": 0.85}, "added_as_percent_of_the_clean": {"r²SCAN": 46, "PBEsol": 35, "LAK": 55}, "agreement": "All 3 methods with a value have it raise the resistance, by 35% to 55%.", "in_r²SCAN": {"guest's_neighbours_within_1.25_times_its_shortest_bonds_A": {"Ru": [2.27, 2.71, 2.71, 2.88], "Al": [2.58, 2.6, 2.66, 2.67, 2.82, 2.85, 2.85]}, "widening_over_the_clean_boundary_A": 0.05, "grains'_slide_from_the_start_A": 0.04, "largest_change_in_a_distance_under_3.5_A_from_the_start_A": 0.18, "guest's_Bader_charge_e": -1.24}, "notes_on_the_results": {"doubts": ["In r²SCAN and PBEsol and LAK this cell or the clean one lacks the second, refined self-consistent run, so their difference is less sure."]}}, {"guests_per_nm2": 6.49, "guests'_spacing_along_their_rows_and_between_those_A": [4.2, 3.7], "doubts": ["Some of these results are doubtful; see the notes after them."], "results": {"r²SCAN": {"specific_resistance_fOhm_m2": 1.46, "conductance_per_fOhm_m2": 0.459, "perfect_crystal's_ballistic_conductance_per_fOhm_m2": 1.39, "percent_of_channels_reflected": 66.9, "program's_estimate_of_the_k_sum's_error_in_the_conductance_percent": 0.8}, "PBEsol": {"specific_resistance_fOhm_m2": 1.4, "conductance_per_fOhm_m2": 0.4721, "perfect_crystal's_ballistic_conductance_per_fOhm_m2": 1.39, "percent_of_channels_reflected": 65.9, "program's_estimate_of_the_k_sum's_error_in_the_conductance_percent": 0.8}, "LAK": {"specific_resistance_fOhm_m2": 1.54, "conductance_per_fOhm_m2": 0.4421, "perfect_crystal's_ballistic_conductance_per_fOhm_m2": 1.39, "percent_of_channels_reflected": 68.1, "program's_estimate_of_the_k_sum's_error_in_the_conductance_percent": 0.8}}, "clean_boundary's_specific_resistance_fOhm_m2": {"r²SCAN": 1.5, "PBEsol": 1.5, "LAK": 1.53}, "added_resistance_fOhm_m2": {"r²SCAN": -0.05, "PBEsol": -0.1, "LAK": 0.01}, "added_as_percent_of_the_clean": {"r²SCAN": -3, "PBEsol": -7, "LAK": 1}, "agreement": "The change is within our margin of 3% in some of the methods.", "in_r²SCAN": {"guest's_neighbours_within_1.25_times_its_shortest_bonds_A": {"Ru": [2.26, 2.28], "Al": [2.42, 2.42]}, "widening_over_the_clean_boundary_A": 0.74, "grains'_slide_from_the_start_A": 2.5, "largest_change_in_a_distance_under_3.5_A_from_the_start_A": 2.39, "guest's_Bader_charge_e": -1.22}, "notes_on_the_results": {"doubts": ["From its start at the searched site the grains slid by 2.5 Å, and neighbours' distances changed by up to 2.4 Å. So the boundary has changed its form, and the added resistance includes that.", "The methods differ by more than twofold on what the guest adds, so its size is unsettled.", "In r²SCAN and PBEsol and LAK this cell or the clean one lacks the second, refined self-consistent run, so their difference is less sure."]}}], "the_boundary": {"about": "In r²SCAN, for the clean boundary in the periodic bicrystal. A bond joins unlike atoms within 3.23 Å. An atom is disturbed if its neighbours lie, as a root mean square, over a tenth of the shortest bond from their places in either grain.", "lattice_constants_A": [2.983, 2.983, 2.983], "energy_J_m2": 1.557, "excess_volume_A3_per_A2": 0.43, "repeat's_area_A2": 15.4, "the_boundary's_plane_is": "a mirror", "disturbed_atoms_per_nm2": 32.4, "net_bonds_missing_per_nm2": 13.0, "shortest_distances_A": {"bicrystal": {"Al–Al": 2.92, "Al–Ru": 2.49, "Ru–Ru": 2.32}, "bulk": {"Al–Al": 2.98, "Al–Ru": 2.58, "Ru–Ru": 2.98}}}, "structure_at_6.49_guests_per_nm2": {"guest's_place_among_the_atoms_between_counted_from_0": 8, "repeat_in_the_plane_A": [[4.2186, 0.0, 0.0], [2.1093, 3.6535, 0.0]], "lower_crystal": {"fills_the_heights_below_A": 4.024, "vectors_A": [[-2.1093, 3.6535, 0.0], [-4.2186, 0.0, 0.0], [-2.1093, 1.2178, 1.7223]], "atoms_A": [["Ru", 2.156, -0.116, 6.177], ["Al", 2.156, -0.116, 8.76]]}, "atoms_between_A": [["Ru", 2.156, 2.319, 4.444], ["Al", 4.265, 1.101, 5.327], ["Ru", 4.261, 3.535, 6.175], ["Al", 2.156, 2.32, 7.034], ["Ru", 4.266, 1.103, 7.923], ["Al", 4.254, 3.53, 8.711], ["Ru", 2.169, 2.332, 9.793], ["Al", 4.241, 1.092, 10.352], ["S", 1.579, 2.022, 11.954], ["Al", 2.931, 0.767, 13.517], ["Ru", 5.007, 2.008, 14.087], ["Al", 2.94, 3.217, 15.161], ["Ru", 2.929, 0.783, 15.949], ["Al", 5.038, 2.0, 16.834], ["Ru", 2.934, 3.218, 17.695], ["Al", 2.931, 0.784, 18.547], ["Ru", 5.04, 2.003, 19.423], ["Al", 2.932, 3.222, 20.268], ["Ru", 2.931, 0.787, 21.139], ["Al", 5.042, 2.005, 22.002]], "upper_crystal": {"fills_the_heights_above_A": 22.427, "vectors_A": [[2.1093, -3.6535, 0.0], [4.2186, 0.0, 0.0], [2.1093, -1.2178, 1.7223]], "atoms_A": [["Ru", 0.824, 2.006, 19.413], ["Al", 0.824, 2.006, 21.997]]}}, "run_times": ["r²SCAN relaxation between two leads, in our DFT code, 2 runs (36 to 37 atoms): 12 to 110 s each on 16 vCPUs (AMD EPYC, Intel Xeon 6975P-C).", "r²SCAN relaxation of a bicrystal and its third vector, in our DFT code, 2 runs (112 atoms): 30 to 71 s each on 32 vCPUs (AMD EPYC, Intel Xeon).", "r²SCAN relaxation between two leads, in our DFT code, 2 runs (74 to 148 atoms): 119 to 125 s each on 32 vCPUs (AMD EPYC, AMD EPYC 9755).", "r²SCAN transmission in our DFT code, 2 runs (110 to 220 atoms): 1,107 to 8,490 s each on 32 vCPUs (Intel Xeon).", "PBEsol transmission in our DFT code, 2 runs (110 to 220 atoms): 1,243 to 5,176 s each on 32 vCPUs (AMD EPYC 9755).", "LAK transmission in our DFT code, 2 runs (110 to 220 atoms): 1,267 to 7,072 s each on 32 vCPUs (AMD EPYC 9755, Intel Xeon).", "r²SCAN transmission in our DFT code, 2 runs (54 to 55 atoms): 186 to 1,371 s each on 16 vCPUs (Intel Xeon, Intel Xeon Platinum 8488C).", "PBEsol transmission in our DFT code, 2 runs (54 to 55 atoms): 139 to 857 s each on 16 vCPUs (Intel Xeon 6975P-C).", "LAK transmission in our DFT code, 2 runs (54 to 55 atoms): 338 to 1,832 s each on 16 vCPUs (Intel Xeon).", "r²SCAN relaxation of a bicrystal and its third vector, in our DFT code, 4 runs (28 to 56 atoms): 13 to 52 s each on 16 vCPUs (AMD EPYC 9R45, Intel Xeon)."]}